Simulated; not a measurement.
{"formula": "BaHgS2", "space_group": "Pmc2_1", "property": "Seebeck coefficient against doping and temperature", "of": {"carriers": "electrons"}, "method": {"name": "Boltzmann equation at a constant relaxation time, on r²SCAN's bands with spin–orbit coupling and without rVV10", "program": "The DFT code and BoltzTraP2 26.3.1", "known_error": "In our only tests with gaps over 1 eV in r²SCAN, on three oxides and TiCoSb, whose gaps reach 2.2 eV, it fell short of all 14 measured coefficients, typically by a third. Our checks add no k-points between the lines that a note describes, so a value can occasionally be off by several times what they show, above all where many bands cross near an edge, as in a supercell."}, "notes": ["Each mass is that of one parabolic band with as many electrons and the same conductivity or Seebeck coefficient.", "The values without an axis are for grains of all orientations side by side.", "While one sign of carrier conducts, the coefficient depends on how the relaxation time changes with energy, and not on its length. The second set of values has scattering in proportion to the density of states, which in doped crystals missed measurements by more, nearly always falling short, and sometimes had the wrong sign.", "The highest power factor is sought among the dopings of 10¹⁷ to 10²¹ per cm³ that give the coefficient the carriers' own sign, and leave the Fermi level within 0.5 eV of the gap.", "Doping only moves the Fermi level in the static crystal's bands, which is crude at 10²¹ per cm³. Phonon drag and polarons are left out, and whether the crystal can be so doped or so heated isn't calculated.", "The remaining notes are on the crystal's structure and ground state.", "The gap in r²SCAN+rVV10 is typically 20 to 30% too narrow, by our tests."], "caution": "Some of these results are doubtful; see the notes after them.", "values": {"net_doping_per_cm3": [1e+18, 1e+19, 1e+20, 1e+21], "seebeck_coefficient_microvolt_per_K": {"300 K": [-381, -192, -58, null], "600 K": [-472, -278, -111, null], "900 K": [-528, -332, -152, null]}, "seebeck_coefficient_with_scattering_by_density_of_states_microvolt_per_K": {"300 K": [-332, -147, -16, null], "600 K": [-415, -221, -59, null], "900 K": [-468, -272, -99, null]}, "seebeck_coefficient_by_axis_microvolt_per_K": {"a": {"300 K": [-382, -195, -67, null], "600 K": [-481, -287, -122, null], "900 K": [-538, -342, -162, null]}, "b": {"300 K": [-373, -182, -20, null], "600 K": [-439, -241, -45, null], "900 K": [-472, -274, -76, null]}, "c": {"300 K": [-387, -198, -64, null], "600 K": [-482, -287, -121, null], "900 K": [-541, -345, -166, null]}}, "conductivity_over_relaxation_time_1e18_per_ohm_m_s": {"300 K": [0.071, 0.7, 5.7, null], "600 K": [0.063, 0.62, 5.2, null], "900 K": [0.055, 0.54, 4.8, null]}, "conductivity_over_relaxation_time_by_axis_1e18_per_ohm_m_s": {"a": {"300 K": [0.12, 1.2, 10, null], "600 K": [0.11, 1.1, 9.9, null], "900 K": [0.1, 1.0, 9.3, null]}, "b": {"300 K": [0.052, 0.5, 3.0, null], "600 K": [0.039, 0.38, 2.3, null], "900 K": [0.028, 0.27, 1.7, null]}, "c": {"300 K": [0.042, 0.41, 3.7, null], "600 K": [0.039, 0.39, 3.5, null], "900 K": [0.036, 0.35, 3.3, null]}}, "undoped_seebeck_coefficient_microvolt_per_K": {"900 K": -593}, "undoped_seebeck_coefficient_with_scattering_by_density_of_states_microvolt_per_K": {"900 K": -808}, "undoped_seebeck_coefficient_by_axis_microvolt_per_K": {"a": {"900 K": -615}, "b": {"900 K": -728}, "c": {"900 K": -452}}, "undoped_conductivity_over_relaxation_time_1e18_per_ohm_m_s": {"900 K": 0.0009}, "undoped_conductivity_over_relaxation_time_by_axis_1e18_per_ohm_m_s": {"a": {"900 K": 0.0016}, "b": {"900 K": 0.00041}, "c": {"900 K": 0.00064}}, "undoped_carriers_of_each_sign_per_cm3": {"900 K": 1.4e+16}, "fermi_level_above_the_conduction_band_bottom_eV": {"300 K": [-0.05, 0.02, 0.16, null], "600 K": [-0.16, -0.03, 0.14, null], "900 K": [-0.29, -0.11, 0.11, null]}, "conductivity_mass_in_electron_masses": {"300 K": [0.39, 0.4, 0.49, null], "600 K": [0.45, 0.45, 0.54, null], "900 K": [0.51, 0.52, 0.59, null]}, "seebeck_mass_in_electron_masses": {"300 K": [0.42, 0.42, 0.43, null], "600 K": [0.42, 0.43, 0.44, null], "900 K": [0.44, 0.44, 0.45, null]}, "highest_power_factor_over_relaxation_time_1e10_W_per_m_K2_s": {"300 K": 2.8, "600 K": 6.8, "900 K": 11}, "doping_at_that_power_factor_per_cm3": {"300 K": 2e+19, "600 K": 5e+19, "900 K": 1e+20}, "seebeck_coefficient_at_that_power_factor_microvolt_per_K": {"300 K": -143, "600 K": -152, "900 K": -155}, "gap_of_these_bands_eV": 1.45}, "structure": {"cell": {"a": 4.218, "b": 14.363, "c": 7.337}, "sites": [["Ba", "2a", 0, 0.1015, 0], ["Ba", "2a", 0, 0.3911, 0.3221], ["Hg", "2b", 0.5, 0.142, 0.5035], ["Hg", "2b", 0.5, 0.3523, 0.8395], ["S", "2a", 0, 0.2234, 0.6155], ["S", "2b", 0.5, 0.0159, 0.2745], ["S", "2b", 0.5, 0.262, 0.1067], ["S", "2b", 0.5, 0.4688, 0.6142]], "relaxed_in": "r²SCAN+rVV10", "starting_structure": "a measured one from the Crystallography Open Database"}, "ground_state": {"method": "r²SCAN+rVV10", "program": "dft", "energy_above_hull_meV_per_atom": 0, "magnetic_order": "none"}, "notes_on_the_results": {"notes": ["The bands have a gap of 1.45 eV, against a gap of 1.46 eV without spin–orbit coupling.", "The sums count the calculated bands' states within 1.2 eV of the band edges, with BoltzTraP2's limit on the Fermi function's argument (fd._FD_XMAX) set to 60. For the second set, our script finds the mean squared velocity at each energy in bins of 0.005 meV, on up to eight randomly shifted k-meshes.", "BoltzTraP2 interpolated the bands from 415 k-points that symmetry leaves distinct, and misses further points near the edges by about 3 meV. The crystal's lattice planes lie up to 14.4 Å apart, so each k-point near a band edge was put on a line of 16 across the zone, at right angles to those planes. As a check, the sums were repeated with lines of half as many, and with a Fourier series that is smoother from one line to the next, each time with other random shifts. That changes the given tables of Seebeck coefficients and conductivities by 1% or less, with a coefficient's size taken as at least 86 μV/K and at most 500.", "The undoped values hang on the gap, and the coefficient above all on the assumption that electrons and holes have the same relaxation time. At 900 K they hold only for a perfect crystal, since a real one's defects can outnumber so few carriers. At 300 and 600 K so few carriers cross the gap that they aren't given.", "A null Seebeck coefficient at one doping is where the Fermi level would lie over 0.5 eV beyond the gap, which wasn't calculated."]}, "run_times": {"this_property": ["r²SCAN single point, 2 runs (16 atoms): 15 s (24 k-points) and 32 s (84 k-points) on 4 vCPUs (AMD EPYC).", "r²SCAN single point with band energies (16 atoms, 24 k-points, bands at 44 k-points): 10 s on 16 vCPUs (AMD EPYC).", "r²SCAN single point with band energies, 2 runs (16 atoms, 24 k-points): 18 s (bands at 8 k-points) and 18 s (bands at 7 k-points) on 4 vCPUs (AMD EPYC).", "r²SCAN+SOC single point with band energies, 3 runs (16 atoms, 24 k-points): from 46 s (bands at 24 k-points) to 84 s (bands at 77 k-points) on 16 vCPUs, summing to 3.3 min.", "r²SCAN+SOC single point with band energies, 2 runs (16 atoms, 24 k-points, bands at 150 k-points): 2.7 to 7.0 min each on 16 vCPUs (Intel Xeon).", "BoltzTraP2, band interpolation and Boltzmann transport, 3 runs (16 atoms, 28 bands): from 18 s (226 irreducible k-points) to 37 s (415 irreducible k-points) on 4 vCPUs (AMD EPYC), summing to 81 s.", "Together these used 3.7 vCPU-hours."]}}